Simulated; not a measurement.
{"material": "amorphous SiO₂/largely crystalline HfO₂ with an oxide layer of 50% Cs and 50% Nb", "family": "dipole layers between amorphous silica and largely crystalline hafnia", "design": {"dopant": "Cs", "codopant": "Nb", "share": 50}, "added_cations_1e14_per_cm2": {"Cs": 3.63, "Nb": 3.63}, "method": "Learned potentials made this structure. NEP89 quenched the two films, and PET-MAD relaxed them, and then, with every mass set to 25 u, melted the middle of the stack at 5000 K, held it at 3200 K for 4.5 ps, cooled it to 1400 K in 9 ps and then to 100 K, and relaxed it. r²SCAN at 500 eV (PAW, Γ point, dipole correction) then relaxed it for up to 12 steps, towards 0.12 eV/Å. Atoms tagged 0 stayed where the potentials put them, and those tagged 2 moved as one body. The undoped stacks' and crystalline oxides' values were calculated beforehand in the DFT code, with the same PAW files. A threshold shift is the vacuum step of a blank, which is the same stack with a layer of HfO₂, less this stack's.", "check_against_measurements": "This method missed its check: for six elements, differences between mean shifts were 0.32 V off, where 0.25 was allowed and predicting no change gives 0.44. That supports a large change's direction, and not its size. The other quantities are unchecked. No measured shift was compared for Cs. No measured shift was compared for Nb.", "limits": "There is no silicon channel, gate metal or fixed charge, and the layer was put at the interface by hand. The potentials have no explicit long-range electrostatics. PET-MAD's energies favour large dipoles more than r²SCAN's do, so it probably exaggerates differences between layers. The slab's free faces can set its gap. The melt's height is fixed by an assumed volume for each oxide, which the added thickness mostly repeats.", "note": "This is one small glass. Its step scatters from glass to glass by 0.6 to 1.2 V, depending on the layer, so only the mean of many is a prediction. A state's shares are as the DFT code divides it among the atoms, and another division would give other shares.", "zero_of_the_shifts": "The blank only adds HfO₂ to HfO₂, which should shift nothing, yet its vacuum step lies 0.26 ± 0.05 V from that of the stack with no layer, for an unknown cause. So the zero of these shifts is unsure by about that much, and those from the blank were mostly more negative than the measured ones.", "threshold_shift_of_all_cells_V": {"mean": -1.12, "standard_error": 0.103, "cells": 126, "mean_from_the_stack_with_no_layer": -0.86}, "r2SCAN": {"vacuum_step_hafnia_less_silica_eV": 0.542, "slab_gap_eV": 2.808, "highest_filled_state_shares": {"Si": 0.0, "O": 0.95, "Hf": 0.05, "Cs": 0.0, "Nb": 0.0}, "lowest_empty_state_shares": {"Si": 0.01, "O": 0.32, "Hf": 0.03, "Cs": 0.0, "Nb": 0.64}, "threshold_shift_V": -2.337, "largest_force_left_eV_per_angstrom": 0.104, "dopants": {"Cs": {"effective_coordination_number": 6.61, "oxygen_bond_angstrom": 3.085, "share_of_its_oxygens_on_Si": 0.58, "share_of_its_oxygens_on_Hf": 0.5}, "Nb": {"effective_coordination_number": 4.75, "oxygen_bond_angstrom": 1.922, "share_of_its_oxygens_on_Si": 0.11, "share_of_its_oxygens_on_Hf": 0.78}}, "Si_O_Si_bridges": 44, "oxygens_on_one_Si": 7, "O_O_bonds": 0}, "structure_from_the_learned_potentials": {"cell_angstrom": [10.5, 10.5, 30.0], "elements": "Si O O Si O O Si O O O O O O O O O O O Si Si O Si O O O O Si Si O O Si O O Si Si O Si O Si Si O O O O Si Si O O O O O O O Si Si O O O Si Si Si O O Si O O O Si O O O Si O O O O Hf O O O O Hf O O O O Hf O O O O O O Hf O Hf O O Hf O O O O Hf Hf Hf Hf Hf O Hf Hf Hf Hf O Hf Hf Hf O Hf O O O O Hf O Hf O O O O O O O O O O Hf O O Hf O Hf O O O O O Cs O O O O Nb Cs Nb O Nb O O Nb O Cs O Cs", "tags": "00100110100011011001000010011011101100100111100001101101110010010111010111121121111211222212122221221222112121112122112211122111221212221122211211111111111111111111", "positions_angstrom": [[9.808, 4.388, 6.107], [6.827, 3.411, 7.901], [9.629, 3.539, 10.285], [0.954, 9.727, 6.554], [6.502, 7.398, 5.558], [4.83, 6.424, 9.965], [2.95, 4.495, 9.407], [2.878, 5.903, 8.463], [8.765, 7.55, 9.864], [0.759, 0.532, 5.568], [5.803, 4.938, 6.11], [9.678, 7.114, 7.562], [6.836, 6.029, 11.723], [1.407, 1.21, 14.104], [9.866, 4.404, 7.722], [3.416, 8.537, 9.404], [1.257, 9.026, 13.642], [4.779, 7.23, 7.395], [6.358, 0.833, 6.542], [8.746, 0.373, 11.259], [8.28, 4.0, 5.712], [10.03, 7.358, 5.999], [0.396, 3.266, 5.614], [7.738, 0.859, 7.441], [6.186, 2.746, 10.474], [0.888, 8.255, 5.873], [6.811, 3.658, 6.304], [10.004, 6.982, 10.736], [4.768, 10.321, 10.946], [4.859, 0.7, 7.258], [0.053, 4.334, 9.187], [6.424, 8.336, 10.062], [7.789, 6.398, 14.275], [3.263, 0.778, 7.693], [5.768, 3.288, 9.113], [3.096, 4.567, 10.958], [3.914, 7.117, 8.738], [10.159, 9.804, 7.576], [8.07, 5.818, 12.784], [6.037, 6.415, 6.753], [4.265, 3.652, 8.72], [0.173, 3.075, 12.7], [7.357, 10.131, 11.73], [1.541, 3.75, 8.985], [5.871, 7.069, 10.99], [0.844, 1.93, 6.419], [7.196, 6.24, 7.912], [6.655, 10.052, 5.561], [10.175, 5.834, 5.432], [2.193, 10.022, 11.364], [0.199, 5.796, 9.918], [2.39, 1.992, 6.982], [5.447, 8.15, 12.204], [3.336, 9.945, 10.232], [7.415, 8.677, 5.955], [0.654, 8.036, 11.147], [8.542, 1.809, 11.912], [3.142, 0.75, 9.295], [9.21, 0.554, 8.088], [8.287, 7.394, 8.33], [0.902, 9.347, 12.108], [6.299, 2.237, 5.698], [8.869, 8.301, 5.311], [6.03, 9.382, 11.244], [10.222, 1.77, 7.619], [8.353, 4.242, 12.666], [10.003, 10.176, 11.999], [0.501, 2.525, 14.214], [7.6, 8.695, 7.598], [8.981, 0.389, 9.674], [2.43, 9.941, 7.222], [9.308, 3.218, 11.847], [7.934, 10.127, 18.718], [2.724, 0.368, 20.976], [4.949, 4.765, 18.958], [6.294, 8.943, 24.678], [6.67, 3.665, 18.419], [3.09, 5.181, 20.859], [2.796, 8.946, 24.68], [9.522, 2.526, 20.482], [10.354, 10.327, 16.328], [1.565, 10.127, 15.395], [8.1, 2.156, 18.135], [4.54, 6.54, 22.675], [5.524, 2.581, 17.032], [1.296, 5.471, 18.582], [4.539, 2.543, 24.252], [9.792, 6.504, 24.636], [1.042, 9.265, 22.866], [2.792, 3.691, 24.689], [9.8, 5.451, 21.084], [6.29, 1.25, 24.622], [1.082, 8.4, 19.032], [2.793, 10.38, 23.146], [1.035, 1.295, 22.666], [6.294, 10.381, 23.149], [4.538, 1.29, 22.666], [0.156, 0.625, 18.682], [9.794, 10.385, 23.152], [9.794, 8.948, 24.684], [8.961, 7.861, 19.701], [4.543, 9.263, 22.86], [8.043, 1.294, 22.67], [4.544, 7.797, 24.256], [0.859, 1.183, 20.54], [8.012, 1.117, 20.328], [1.04, 2.543, 24.256], [2.992, 4.026, 19.14], [6.287, 3.691, 24.679], [9.78, 9.087, 18.455], [8.043, 6.405, 20.562], [10.204, 4.199, 19.634], [8.045, 7.797, 24.257], [6.363, 0.015, 21.044], [6.291, 5.131, 23.155], [2.791, 5.132, 23.162], [4.735, 6.268, 20.431], [6.339, 5.309, 21.097], [1.043, 7.799, 24.261], [9.79, 1.252, 24.627], [1.449, 3.076, 20.071], [3.78, 2.119, 19.033], [9.418, 7.82, 16.946], [9.792, 5.134, 23.163], [8.046, 6.543, 22.674], [9.728, 1.683, 17.164], [9.723, 0.012, 21.019], [6.321, 2.359, 20.039], [8.043, 4.017, 22.869], [8.046, 9.266, 22.864], [0.11, 3.362, 17.683], [2.793, 6.504, 24.632], [5.695, 10.255, 16.702], [2.788, 1.249, 24.617], [1.042, 4.018, 22.874], [6.296, 6.501, 24.627], [6.32, 8.987, 18.361], [1.887, 6.33, 16.205], [4.538, 4.014, 22.864], [8.041, 2.545, 24.256], [9.79, 3.694, 24.688], [4.654, 1.044, 20.544], [3.028, 0.851, 16.241], [1.038, 6.546, 22.678], [4.74, 10.263, 18.942], [9.387, 6.563, 12.182], [9.738, 2.264, 15.202], [4.751, 5.821, 15.724], [1.37, 3.776, 14.832], [2.421, 8.741, 16.624], [3.744, 7.189, 18.746], [2.809, 3.917, 17.132], [4.512, 1.048, 17.333], [4.073, 2.39, 12.518], [1.167, 4.648, 16.534], [7.208, 4.979, 16.827], [8.258, 6.391, 16.233], [9.828, 5.375, 16.112], [6.238, 7.607, 19.856], [2.125, 7.404, 17.916], [8.256, 4.856, 19.17], [2.017, 6.045, 13.027], [6.839, 7.695, 16.917], [7.79, 9.862, 14.753]]}, "structure_after_r2SCAN": {"cell_angstrom": [10.5, 10.5, 30.0], "elements": "Si O O Si O O Si O O O O O O O O O O O Si Si O Si O O O O Si Si O O Si O O Si Si O Si O Si Si O O O O Si Si O O O O O O O Si Si O O O Si Si Si O O Si O O O Si O O O Si O O O O Hf O O O O Hf O O O O Hf O O O O O O Hf O Hf O O Hf O O O O Hf Hf Hf Hf Hf O Hf Hf Hf Hf O Hf Hf Hf O Hf O O O O Hf O Hf O O O O O O O O O O Hf O O Hf O Hf O O O O O Cs O O O O Nb Cs Nb O Nb O O Nb O Cs O Cs", "tags": "00100110100011011001000010011011101100100111100001101101110010010111010111121121111211222212122221221222112121112122112211122111221212221122211211111111111111111111", "positions_angstrom": [[9.808, 4.388, 6.107], [6.827, 3.411, 7.901], [9.655, 3.413, 10.184], [0.954, 9.727, 6.554], [6.502, 7.398, 5.558], [4.842, 6.386, 9.939], [2.955, 4.486, 9.395], [2.878, 5.903, 8.463], [8.791, 7.546, 9.844], [0.759, 0.532, 5.568], [5.803, 4.938, 6.11], [9.678, 7.114, 7.562], [6.927, 5.948, 11.61], [1.572, 0.909, 13.835], [9.866, 4.404, 7.722], [3.441, 8.542, 9.377], [1.363, 8.765, 13.472], [4.779, 7.23, 7.395], [6.358, 0.833, 6.542], [8.773, 0.279, 11.246], [8.28, 4.0, 5.712], [10.03, 7.358, 5.999], [0.396, 3.266, 5.614], [7.738, 0.859, 7.441], [6.208, 2.773, 10.478], [0.888, 8.255, 5.873], [6.811, 3.658, 6.304], [10.059, 6.968, 10.663], [4.82, 10.269, 10.923], [4.859, 0.7, 7.258], [0.075, 4.277, 9.163], [6.439, 8.282, 10.008], [7.894, 6.252, 14.161], [3.263, 0.778, 7.693], [5.768, 3.298, 9.12], [3.108, 4.536, 10.942], [3.914, 7.117, 8.738], [10.159, 9.804, 7.576], [8.18, 5.741, 12.668], [6.037, 6.415, 6.753], [4.265, 3.652, 8.72], [0.284, 2.81, 12.488], [7.402, 10.014, 11.712], [1.568, 3.723, 8.944], [5.923, 6.997, 10.942], [0.844, 1.93, 6.419], [7.196, 6.24, 7.912], [6.655, 10.052, 5.561], [10.175, 5.834, 5.432], [2.22, 10.025, 11.303], [0.201, 5.728, 9.892], [2.39, 1.992, 6.982], [5.497, 8.056, 12.164], [3.379, 9.947, 10.211], [7.415, 8.677, 5.955], [0.727, 8.025, 10.965], [8.527, 1.725, 11.854], [3.187, 0.763, 9.288], [9.21, 0.554, 8.088], [8.287, 7.394, 8.33], [0.961, 9.274, 12.012], [6.299, 2.237, 5.698], [8.869, 8.301, 5.311], [6.063, 9.307, 11.221], [10.222, 1.77, 7.619], [8.53, 4.184, 12.551], [10.042, 10.082, 11.962], [0.657, 2.215, 13.979], [7.6, 8.695, 7.598], [8.981, 0.324, 9.656], [2.43, 9.941, 7.222], [9.384, 3.077, 11.75], [8.261, 9.823, 18.4], [3.042, -0.003, 20.628], [5.233, 4.43, 18.597], [6.608, 8.545, 24.329], [6.956, 3.341, 18.173], [3.405, 4.786, 20.518], [3.11, 8.548, 24.331], [9.858, 2.18, 20.254], [10.631, 10.018, 16.071], [1.838, 9.846, 15.177], [8.406, 1.84, 17.962], [4.855, 6.142, 22.327], [5.89, 2.224, 16.735], [1.59, 5.132, 18.282], [4.853, 2.144, 23.903], [10.106, 6.106, 24.288], [1.357, 8.867, 22.518], [3.107, 3.293, 24.341], [10.102, 5.1, 20.746], [6.604, 0.851, 24.274], [1.403, 8.08, 18.804], [3.107, 9.982, 22.798], [1.349, 0.896, 22.318], [6.609, 9.982, 22.801], [4.853, 0.892, 22.317], [0.492, 0.335, 18.361], [10.108, 9.986, 22.804], [10.108, 8.55, 24.336], [9.224, 7.541, 19.428], [4.858, 8.865, 22.512], [8.357, 0.895, 22.322], [4.858, 7.398, 23.908], [1.195, 0.826, 20.223], [8.324, 0.792, 20.055], [1.354, 2.144, 23.908], [3.299, 3.664, 18.786], [6.602, 3.293, 24.331], [10.092, 8.78, 18.247], [8.337, 6.046, 20.246], [10.504, 3.821, 19.351], [8.36, 7.398, 23.908], [6.674, -0.374, 20.672], [6.605, 4.733, 22.807], [3.106, 4.734, 22.813], [5.041, 5.904, 20.128], [6.646, 4.902, 20.728], [1.358, 7.4, 23.913], [10.105, 0.854, 24.278], [1.767, 2.697, 19.691], [4.113, 1.771, 18.693], [9.714, 7.503, 16.745], [10.107, 4.736, 22.814], [8.36, 6.144, 22.326], [9.966, 1.351, 16.908], [10.039, -0.372, 20.639], [6.603, 2.026, 19.782], [8.358, 3.618, 22.521], [8.361, 8.867, 22.516], [0.346, 3.045, 17.369], [3.107, 6.105, 24.284], [6.044, 9.907, 16.43], [3.103, 0.851, 24.269], [1.356, 3.62, 22.526], [6.61, 6.102, 24.278], [6.631, 8.679, 18.175], [2.18, 6.011, 15.954], [4.852, 3.615, 22.516], [8.355, 2.147, 23.908], [10.104, 3.295, 24.34], [4.968, 0.686, 20.217], [3.391, 0.537, 15.863], [1.353, 6.147, 22.33], [5.013, 9.91, 18.616], [9.458, 6.58, 12.115], [9.89, 1.937, 14.942], [5.027, 5.453, 15.42], [1.566, 3.444, 14.571], [2.685, 8.432, 16.353], [4.039, 6.86, 18.463], [3.069, 3.562, 16.781], [4.848, 0.706, 17.015], [4.13, 2.371, 12.622], [1.408, 4.341, 16.276], [7.468, 4.613, 16.542], [8.512, 6.074, 16.077], [10.094, 5.093, 15.773], [6.535, 7.258, 19.616], [2.414, 7.086, 17.662], [8.584, 4.538, 18.819], [1.942, 5.918, 12.986], [7.112, 7.328, 16.77], [8.139, 9.442, 14.606]]}, "run_times": ["melt and quench of 2 cells with the learned potential PET-MAD, 64 runs (164 atoms): 2,175 to 7,073 s each on 4 vCPUs (AMD EPYC, Intel Xeon).", "r²SCAN relaxation, 127 runs (164 atoms): 113 to 1,420 s each on 16 vCPUs (AMD EPYC, Intel Xeon).", "HSE06 single point, 4 runs (164 atoms): 481 to 994 s each on 16 vCPUs (AMD EPYC, Intel Xeon)."]}